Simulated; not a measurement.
{"formula": "Y6GeP2S3", "space_group": "C2/m", "property": "relaxed structure and formation energy", "method": {"name": "r²SCAN", "program": "dft", "known_error": "On compounds other than oxides and halides in our tests, it missed measured formation enthalpies by 0.06 eV per atom and volumes by 1.6% on average. Its competing phases and elements may have used any of our builds. Put on one zero, their energies agreed within 0.13 meV per atom in nine of ten, but about one magnetic run in fifty ended in another state."}, "notes": ["A learned potential took the relaxation's first steps, and DFT finished it. No distortion of lower symmetry was looked for, except any that an order of spins or orbitals brings, so the crystal may be unstable against one.", "The hull is built from a list of measured and predicted phases of these elements, in the same method. Most of those were relaxed by a learned potential and then loosely by DFT, which in a few left the potential's cell as it was.", "In our tests the cohesive energies of 22 transition metals missed by 0.4 eV per atom on average, and a compound carries its elements' errors in proportion.", "The states at the Fermi level are averaged over about 0.1 eV.", "A label such as Y1 counts that element's sites, in the structure's order.", "Our list of phases has no other structure of this formula, so none was compared."], "structure": {"cell": {"a": 17.423, "b": 3.997, "c": 7.994, "beta": 103.2}, "sites": [["Y", "4i", 0.1655, 0, 0.0884], ["Y", "4i", 0.1689, 0, 0.5783], ["Y", "4i", 0.4985, 0, 0.7515], ["Ge", "2a", 0, 0, 0], ["P", "4i", 0.3326, 0, 0.6652], ["S", "2c", 0, 0, 0.5], ["S", "4i", 0.3325, 0, 0.1679]], "relaxed_in": "r²SCAN", "before_relaxation": {"source": "a calculated one from the Alexandria database", "space_group": "C2/m", "cell": {"a": 17.443, "b": 4.007, "c": 7.997, "beta": 103.22}, "sites": [["Y", "4i", 0.1663, 0, 0.0886], ["Y", "4i", 0.1691, 0, 0.5783], ["Y", "4i", 0.4985, 0, 0.7501], ["Ge", "2a", 0, 0, 0], ["P", "4i", 0.3327, 0, 0.6654], ["S", "2c", 0, 0, 0.5], ["S", "4i", 0.3327, 0, 0.1679]]}}, "values": {"formation_energy_eV_per_atom": -2.001, "energy_above_hull_meV_per_atom": 11, "cohesive_energy_eV_per_atom": 5.69, "band_gap_eV": 0.0, "states_at_fermi_level_per_eV_per_atom": 0.25, "unenhanced_sommerfeld_coefficient_mJ_per_K2_per_mol_of_atoms": 0.59, "density_g_per_cm3": 4.68, "volume_Å3_per_atom": 22.58, "magnetic_order": "none", "dimensions_of_bonding": 3, "is_polar": false, "nearest_neighbours_Å": {"Y–P": 2.78, "Y–Ge": 2.81, "Y–S": 2.83}, "neighbours": {"Y1": "2 P at 2.80 Å, 1 Ge at 2.81 Å and 3 S (1 at 2.83 and 2 at 2.87 Å)", "Y2": "3 P (1 at 2.78 and 2 at 2.79 Å) and 3 S (2 at 2.85 and 1 at 2.87 Å) [YP₃S₃ octahedron]", "Y3": "2 Ge at 2.81 Å, 1 P at 2.81 Å and 3 S (2 at 2.84 and 1 at 2.87 Å)", "Ge": "6 Y at 2.81 Å [octahedron]", "P": "6 Y at 2.78 to 2.81 Å", "S1 and S2": "6 Y at 2.83 to 2.87 Å"}, "shortest_distances_of_other_pairs_Å": {"Y–Y": 3.89, "Ge–Ge": 4.0}, "lowest_mixture_of_other_formulas": [{"formula": "Y3GeS2", "space_group": "Immm", "share_of_atoms": 0.5, "formation_energy_eV_per_atom": -1.944, "structure_is_by_analogy": true}, {"formula": "Y3P2S", "space_group": "Immm", "share_of_atoms": 0.5, "formation_energy_eV_per_atom": -2.08, "structure_is_from": "OQMD"}], "energy_above_that_mixture_meV_per_atom": 11}, "notes_on_the_results": {"notes": ["Through its 2 P and 3 S, Y1 shares edges with 8 Y, and corners with 9 Y (Y–P/S–Y 89 to 180°). Through its 3 P and 3 S, Y2 shares edges with 12 Y, and corners with 6 Y (Y–P/S–Y 180°). Through its 1 P and 3 S, Y3 shares edges with 5 Y, and corners with 10 Y (Y–P/S–Y 89 to 180°). That count leaves out Ge.", "The formation energy is relative to hcp Y (ferromagnetic in r²SCAN, unlike the real metal; the moments lower that metal by about 40 meV per Y atom), diamond Ge, black P (measured enthalpies usually start from red P or else from white P, which lies higher) and orthorhombic S₈.", "No lower state came from starting with parallel spins."]}, "run_times": {"relaxation_and_ground_state": ["The learned potential PET-MAD, first guess at the structure, which DFT may not use (12 atoms): 11 s on 4 vCPUs (AMD EPYC).", "r²SCAN single point, 2 runs (12 atoms): 14 s (135 k-points, light settings) and 15 s (36 k-points, spin-polarised) on 4 vCPUs (AMD EPYC).", "r²SCAN single point, 3 runs (12 atoms): from 9 s (135 k-points, spin-polarised, light settings) to 13 s (405 k-points) on 16 vCPUs (AMD EPYC), summing to 32 s.", "r²SCAN relaxation (12 atoms, 162 k-points, 4 steps): 17 s on 16 vCPUs (AMD EPYC).", "r²SCAN single point with band energies (12 atoms, 200 k-points, bands at 282 k-points): 15 s on 16 vCPUs (AMD EPYC).", "Together these used 20 vCPU-minutes."]}}